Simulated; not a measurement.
{"formula": "TeSe2", "space_group": "R-3m", "property": "point defect", "of": {"defect": "interstitial Se"}, "method": {"name": "HSE06 supercell at one k-point, with the atoms held where r²SCAN+rVV10 left them after a search in PBEsol, and corrected for its size", "program": "VASP 6.6.1, with our DFT code for the band gap and the permittivities, and pydefect 0.10.1 for the correction", "known_error": "This sort of defect wasn't checked systematically, but donors' levels deeper than 0.1 eV were 0.3 eV from measured ones on average, and anion vacancies' 0.5 eV."}, "notes": ["Only the nearest neighbours are listed, so longer bonds may be left out.", "A shallow level's depth isn't the hybrid's own, since the model takes its mass and permittivity from the study in r²SCAN.", "The remaining notes are on the crystal's structure and ground state.", "The ground state's two gaps alone don't show whether spin–orbit coupling has inverted the bands.", "With spin–orbit coupling a gap in r²SCAN+rVV10 is usually too narrow, unless the bands are inverted, so it needn't be nearer the real one than the gap without."], "caution": "Some of these results are doubtful; see the notes after them.", "values": {"host_band_gap_eV": 0.41, "stable_charges": [2, 1, 0], "transition_levels": [{"charges": "+2/+1", "above_valence_band_eV": 0.41, "below_conduction_band_eV": 0.0, "kind": "shallow donor"}, {"charges": "+1/0", "above_valence_band_eV": 0.41, "below_conduction_band_eV": 0.0, "kind": "shallow donor"}]}, "structure": {"cell": {"a": 3.937, "c": 18.792}, "sites": [["Te", "3a", 0, 0, 0], ["Se", "6c", 0, 0, 0.2448]], "relaxed_in": "r²SCAN+rVV10", "starting_structure": "a calculated one from the Alexandria database"}, "ground_state": {"method": "r²SCAN+rVV10", "program": "our DFT code", "energy_above_hull_meV_per_atom": 19, "magnetic_order": "none"}, "notes_on_the_results": {"notes": ["Charges from +2 to −2 were calculated, in a supercell of 48 atoms whose images lie 11.0 Å apart. There, at one mean-value k-point, away from Γ, VASP relaxed 21 defect structures with PBEsol, and then, with r²SCAN+rVV10, the best at each charge that the defect held. A relaxation stops, often at its first step in the second functional, once it is predicted to gain under 4 meV more in the first or 8 meV in the second, and that gain is counted. One that runs out of steps may have up to 50 meV left. The size correction (after Kumagai and Oba) uses a static permittivity of 10 to 165 by axis, from our DFT code's perturbation theory with r²SCAN. That functional gives this crystal a direct gap of only 0.25 eV, so the permittivity is a rough one, from a coarse k-mesh that avoids the points of high symmetry.", "VASP then ran HSE06 on three of the defect's structures and on the perfect cell, with the atoms held. Those are the states that were stable in r²SCAN or might become so, and the hybrid hasn't tested any other charge. The valence-band top is the perfect cell's highest level, moved by r²SCAN's step from its k-point to the true top, and the gap of 0.4 eV is HSE06's by our DFT code. These values leave out spin–orbit coupling, which narrows the ground state's gap by 0.12 eV.", "As the Fermi level rises through the gap, the defect's charge goes from +2 to +1, then 0. (+2/+1) is shallow: no deeper state of its electron was found, and a hydrogen-like model with a calculated band mass of 0.12 free-electron masses binds it by under 0.01 eV. (+1/0) is shallow: no deeper state of its electron was found, and a hydrogen-like model with a calculated band mass of 0.12 free-electron masses binds it by under 0.01 eV. No negative state was found to be stable in the gap.", "Counting from the valence-band top, the study from r²SCAN+rVV10's energies, in the same gap, has (+2/+1) shallow, under 0.01 eV from the conduction-band bottom by a hydrogen-like model; (+1/0) shallow, under 0.01 eV from the conduction-band bottom by a hydrogen-like model.", "At a charge of +2, it has 2 Se at 2.35 to 2.42 Å, and one Se atom has moved 1.2 Å away from it.", "The remaining notes are on the crystal's structure and ground state.", "The crystal lies 19 meV per atom above another structure of this formula, one from the Materials Project in space group C2, whose strongest bonds, judged by their lengths, form chains.", "In r²SCAN+rVV10, a gap as narrow as this crystal's is often half the real one, or less."]}, "run_times": {"this_property": ["Our DFT code, r²SCAN single point, 2 runs (3 atoms): 6 s (108 k-points) and 6 s (500 k-points) on 4 vCPUs (AMD EPYC).", "Our DFT code, r²SCAN single point with band energies, 5 runs (3 atoms, 256 k-points): from 5 s (bands at 15 k-points) to 9 s (bands at 156 k-points) on 4 vCPUs (AMD EPYC), summing to 31 s.", "Our DFT code, HSE06 single point with band energies, 2 runs (3 atoms, 196 k-points, bands at 3 k-points): 26 to 27 s each on 16 vCPUs (AMD EPYC).", "Our DFT code, r²SCAN DFPT permittivity and Born charges with their ground state (3 atoms, 108 k-points): 91 s on 4 vCPUs (AMD EPYC).", "Our DFT code, r²SCAN DFPT Γ-point phonons with their ground state (3 atoms, 108 k-points): 2.6 min on 4 vCPUs (AMD EPYC).", "pydefect, finite-size charge corrections, 29 runs: 3 to 13 s each on 4 vCPUs, summing to 2.3 min.", "Its runs, timed or not, include those on the perfect crystal, and the semilocal search for the defect's structures."]}}